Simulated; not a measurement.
{"material": "Si₀.₂₅Ge₀.₇₅/Si₀.₀₉₃₇₅Ge₀.₉₀₆₂₅ on Si₀.₀₆₂₅Ge₀.₉₃₇₅(001)", "family": "junctions of silicon, germanium and tin", "design": {"substrate": "Si0.0625Ge0.9375", "face": "001", "first": "Si0.25Ge0.75", "second": "Si0.09375Ge0.90625"}, "junction": "Si₀.₂₅Ge₀.₇₅/Si₀.₀₉₃₇₅Ge₀.₉₀₆₂₅ on Si₀.₀₆₂₅Ge₀.₉₃₇₅(001)", "substrate": "Si0.0625Ge0.9375", "face": "001", "method": "VASP. Each layer is strained to the substrate's lattice and relaxed in r²SCAN+rVV10. Its band edges are HSE06's, plus the shift that spin–orbit coupling gives the valence edge in r²SCAN. A superlattice of the two, relaxed in r²SCAN, lines them up. An alloy's conduction edge is the centre of its lowest unfolded valley. Its valence edge comes from the centre of its cell's three top levels, split again by the standard three-band formula, with its parents' calculated splitting under this strain and the cell's own strength of spin–orbit coupling.", "check_against_measurements": {"summary": "Against 19 measured junctions on (001), the barrier for holes missed by 0.10 eV on average, which passed narrowly. Most were measured by only one laboratory each, 17 have pure silicon as one side, and only three differ in tin, by up to 10%. The four barriers for electrons all join silicon to alloys with at most 35% germanium, so those in germanium-rich or tin alloys are unchecked, as are junctions of germanium with its tin alloys, the (110) face and the gaps.", "properties": {"barrier for holes": {"bar": "met", "least_change_taken_as_resolved": "0.2 eV"}, "barrier for electrons": {"bar": "missed, with only four measured junctions against the six needed, though those were 0.05 eV off on average", "least_change_taken_as_resolved": "0.2 eV"}}}, "limits": "The atoms are at rest and the interfaces abrupt. Each layer is taken as coherent and uniform, whether or not it could be grown so. This method's gaps are mostly too small, by up to about 0.3 eV in cubic III–V compounds, 0.5 in cubic II–VI ones and 0.9 in ZnO, so it can close a narrow gap that is really open. Against the centre of the top levels in cells of 256 atoms, in r²SCAN without spin–orbit coupling, an alloy's valence edge was mostly within 0.04 eV, but up to 0.12 too low in alloys of very unlike anions, whose highest, partly localised level lay up to 0.18 above it. The small cell also mixes the valleys, so the conduction edge can lie 0.3 eV above the cell's lowest level, and is then uncertain by about 0.1.", "definition": "A barrier is the step in energy that a carrier meets in passing from the first layer into the second, as the mean of the superlattice's two interfaces. For electrons it is the second layer's conduction edge less the first's, and for holes the first layer's valence edge less the second's.", "barriers_eV": {"HSE06": {"electrons": 0.071, "holes": -0.064}, "HSE06 with spin–orbit coupling": {"electrons": 0.071, "holes": -0.094}}, "alignment_as_calculated": "of type II, with electrons in the first layer and holes in the second, whose edges lie 0.73 eV apart, though its smaller barrier is near enough to zero for the method's error to change the type", "first_layer": {"material": "Si0.25Ge0.75", "cell": "one special quasirandom structure of 32 atoms", "unstrained_a_by_Vegards_law_A": 5.596, "mean_strain_in_plane_percent": 0.73, "strain_along_growth_axis_percent": -0.7, "mean_tensile_stress_in_plane_GPa": 1.3, "mean_bond_lengths_A": {"Ge–Ge": 2.448, "Si–Ge": 2.411, "Si–Si": 2.375}, "band_gap_eV": {"HSE06": 0.876, "HSE06 with spin–orbit coupling": 0.823}, "HSE06_valleys_above_conduction_edge_eV": {"Δ": [0.16, 0.16, 0.0], "X": [0.3, 0.26, 0.11], "L": [0.13, 0.14, 0.13, 0.15], "Γ": [0.65]}, "splitting_of_top_two_valence_bands_from_its_parents_under_this_strain_eV": 0.071, "small_cells_own_highest_level_above_the_valence_edge_eV": 0.003, "structure_before_relaxing": {"cell_A": [[7.972, 0.0, 0.0], [0.0, 7.972, 0.0], [0.0, 0.0, 11.115]], "symbols": ["Ge", "Ge", "Ge", "Ge", "Si", "Ge", "Ge", "Ge", "Ge", "Ge", "Ge", "Ge", "Si", "Si", "Ge", "Ge", "Ge", "Ge", "Ge", "Si", "Ge", "Ge", "Ge", "Ge", "Ge", "Ge", "Si", "Ge", "Si", "Ge", "Si", "Si"], "positions_A": [[0.0, 0.0, 0.695], [1.993, 0.0, 2.084], [1.993, 1.993, 3.474], [0.0, 1.993, 4.863], [0.0, 0.0, 6.252], [1.993, 0.0, 7.642], [1.993, 1.993, 9.031], [0.0, 1.993, 10.421], [0.0, 3.986, 0.695], [1.993, 3.986, 2.084], [1.993, 5.979, 3.474], [0.0, 5.979, 4.863], [0.0, 3.986, 6.252], [1.993, 3.986, 7.642], [1.993, 5.979, 9.031], [0.0, 5.979, 10.421], [3.986, 0.0, 0.695], [5.979, 0.0, 2.084], [5.979, 1.993, 3.474], [3.986, 1.993, 4.863], [3.986, 0.0, 6.252], [5.979, 0.0, 7.642], [5.979, 1.993, 9.031], [3.986, 1.993, 10.421], [3.986, 3.986, 0.695], [5.979, 3.986, 2.084], [5.979, 5.979, 3.474], [3.986, 5.979, 4.863], [3.986, 3.986, 6.252], [5.979, 3.986, 7.642], [5.979, 5.979, 9.031], [3.986, 5.979, 10.421]]}, "structure_after_relaxing": {"cell_A": [[7.972, 0.0, 0.0], [0.0, 7.972, 0.0], [0.0, 0.0, 11.114]], "symbols": ["Ge", "Ge", "Ge", "Ge", "Si", "Ge", "Ge", "Ge", "Ge", "Ge", "Ge", "Ge", "Si", "Si", "Ge", "Ge", "Ge", "Ge", "Ge", "Si", "Ge", "Ge", "Ge", "Ge", "Ge", "Ge", "Si", "Ge", "Si", "Ge", "Si", "Si"], "positions_A": [[-0.004, -0.005, 0.697], [2.003, -0.004, 2.089], [2.021, 1.998, 3.507], [-0.0, 1.997, 4.92], [-0.008, -0.012, 6.257], [1.973, -0.006, 7.612], [1.988, 2.023, 8.989], [-0.001, 2.001, 10.415], [-0.008, 3.992, 0.702], [1.999, 3.992, 2.083], [1.989, 5.976, 3.491], [-0.024, 5.974, 4.891], [0.017, 3.997, 6.278], [1.998, 3.991, 7.592], [2.02, 5.948, 9.004], [-0.023, 5.971, 10.385], [3.992, -0.035, 0.665], [5.97, -0.027, 2.12], [5.952, 2.002, 3.515], [3.987, 2.023, 4.896], [3.994, 0.02, 6.23], [5.999, -0.028, 7.641], [5.984, 1.997, 9.011], [3.987, 1.997, 10.405], [3.996, 4.021, 0.67], [5.975, 4.014, 2.114], [5.981, 5.971, 3.499], [4.008, 5.948, 4.869], [3.967, 3.968, 6.252], [5.971, 4.012, 7.618], [5.953, 5.973, 9.025], [4.008, 5.975, 10.377]]}}, "second_layer": {"material": "Si0.09375Ge0.90625", "cell": "one special quasirandom structure of 32 atoms", "unstrained_a_by_Vegards_law_A": 5.63, "mean_strain_in_plane_percent": 0.12, "strain_along_growth_axis_percent": -0.14, "mean_tensile_stress_in_plane_GPa": 0.2, "mean_bond_lengths_A": {"Ge–Ge": 2.446, "Si–Ge": 2.41, "Si–Si": 2.372}, "band_gap_eV": {"HSE06": 0.883, "HSE06 with spin–orbit coupling": 0.799}, "HSE06_valleys_above_conduction_edge_eV": {"L": [0.03, 0.0, 0.0, 0.01], "Δ": [0.15, 0.16, 0.12], "X": [0.28, 0.3, 0.25], "Γ": [0.26]}, "splitting_of_top_two_valence_bands_from_its_parents_under_this_strain_eV": 0.011, "small_cells_own_highest_level_above_the_valence_edge_eV": 0.0, "structure_before_relaxing": {"cell_A": [[7.972, 0.0, 0.0], [0.0, 7.972, 0.0], [0.0, 0.0, 11.247]], "symbols": ["Si", "Si", "Ge", "Ge", "Ge", "Ge", "Ge", "Ge", "Ge", "Ge", "Ge", "Ge", "Ge", "Ge", "Ge", "Ge", "Ge", "Ge", "Si", "Ge", "Ge", "Ge", "Ge", "Ge", "Ge", "Ge", "Ge", "Ge", "Ge", "Ge", "Ge", "Ge"], "positions_A": [[0.0, 0.0, 0.703], [1.993, 0.0, 2.109], [1.993, 1.993, 3.515], [0.0, 1.993, 4.92], [0.0, 0.0, 6.326], [1.993, 0.0, 7.732], [1.993, 1.993, 9.138], [0.0, 1.993, 10.544], [0.0, 3.986, 0.703], [1.993, 3.986, 2.109], [1.993, 5.979, 3.515], [0.0, 5.979, 4.92], [0.0, 3.986, 6.326], [1.993, 3.986, 7.732], [1.993, 5.979, 9.138], [0.0, 5.979, 10.544], [3.986, 0.0, 0.703], [5.979, 0.0, 2.109], [5.979, 1.993, 3.515], [3.986, 1.993, 4.92], [3.986, 0.0, 6.326], [5.979, 0.0, 7.732], [5.979, 1.993, 9.138], [3.986, 1.993, 10.544], [3.986, 3.986, 0.703], [5.979, 3.986, 2.109], [5.979, 5.979, 3.515], [3.986, 5.979, 4.92], [3.986, 3.986, 6.326], [5.979, 3.986, 7.732], [5.979, 5.979, 9.138], [3.986, 5.979, 10.544]]}, "structure_after_relaxing": {"cell_A": [[7.972, 0.0, 0.0], [0.0, 7.972, 0.0], [0.0, 0.0, 11.244]], "symbols": ["Si", "Si", "Ge", "Ge", "Ge", "Ge", "Ge", "Ge", "Ge", "Ge", "Ge", "Ge", "Ge", "Ge", "Ge", "Ge", "Ge", "Ge", "Si", "Ge", "Ge", "Ge", "Ge", "Ge", "Ge", "Ge", "Ge", "Ge", "Ge", "Ge", "Ge", "Ge"], "positions_A": [[0.022, 0.004, 0.73], [1.967, 0.0, 2.087], [1.987, 1.962, 3.484], [-0.024, 1.988, 4.89], [-0.004, 0.005, 6.319], [1.993, 0.006, 7.724], [1.989, 1.989, 9.142], [0.006, 1.962, 10.57], [-0.004, 3.982, 0.709], [1.993, 3.986, 2.106], [1.987, 6.009, 3.486], [0.004, 5.983, 4.916], [0.0, 3.98, 6.313], [1.988, 3.98, 7.73], [1.989, 5.984, 9.141], [0.001, 6.01, 10.577], [3.963, 0.005, 0.73], [6.006, 0.027, 2.11], [5.982, 1.988, 3.508], [4.008, 1.983, 4.883], [3.99, 0.005, 6.32], [5.979, 0.0, 7.73], [5.985, 1.983, 9.148], [3.983, 1.988, 10.545], [3.991, 3.982, 0.706], [5.979, 3.959, 2.131], [5.982, 5.983, 3.511], [3.98, 5.988, 4.909], [3.985, 3.98, 6.313], [5.985, 3.986, 7.737], [5.985, 5.989, 9.148], [3.987, 5.985, 10.551]]}}, "superlattice_before_relaxing": {"cell_A": [[7.972, 0.0, 0.0], [0.0, 7.972, 0.0], [0.0, 0.0, 33.537]], "symbols": ["Ge", "Ge", "Ge", "Ge", "Si", "Ge", "Ge", "Ge", "Ge", "Ge", "Ge", "Ge", "Si", "Si", "Ge", "Ge", "Ge", "Ge", "Ge", "Si", "Ge", "Ge", "Ge", "Ge", "Ge", "Ge", "Si", "Ge", "Si", "Ge", "Si", "Si", "Ge", "Ge", "Ge", "Ge", "Ge", "Ge", "Ge", "Ge", "Ge", "Ge", "Ge", "Si", "Ge", "Ge", "Si", "Ge", "Si", "Si", "Ge", "Ge", "Ge", "Ge", "Ge", "Ge", "Ge", "Ge", "Ge", "Ge", "Ge", "Ge", "Ge", "Ge", "Ge", "Ge", "Si", "Ge", "Ge", "Ge", "Ge", "Ge", "Ge", "Ge", "Ge", "Ge", "Ge", "Ge", "Ge", "Ge", "Si", "Si", "Ge", "Ge", "Ge", "Ge", "Ge", "Ge", "Ge", "Ge", "Si", "Ge", "Ge", "Ge", "Ge", "Ge"], "positions_A": [[7.968, 7.967, 0.697], [2.003, 7.968, 2.089], [2.021, 1.998, 3.507], [7.972, 1.997, 4.92], [7.964, 7.96, 6.257], [1.973, 7.966, 7.612], [1.988, 2.023, 8.989], [7.971, 2.001, 10.415], [7.964, 3.992, 0.702], [1.999, 3.992, 2.083], [1.989, 5.976, 3.491], [7.948, 5.974, 4.891], [0.017, 3.997, 6.278], [1.998, 3.991, 7.592], [2.02, 5.948, 9.004], [7.948, 5.971, 10.385], [3.992, 7.937, 0.665], [5.97, 7.945, 2.12], [5.952, 2.002, 3.515], [3.987, 2.023, 4.896], [3.994, 0.02, 6.23], [5.999, 7.944, 7.641], [5.984, 1.997, 9.011], [3.987, 1.997, 10.405], [3.996, 4.021, 0.67], [5.975, 4.014, 2.114], [5.981, 5.971, 3.499], [4.008, 5.948, 4.869], [3.967, 3.968, 6.252], [5.971, 4.012, 7.618], [5.953, 5.973, 9.025], [4.008, 5.975, 10.377], [7.968, 7.967, 11.81], [2.003, 7.968, 13.203], [2.021, 1.998, 14.621], [7.972, 1.997, 16.033], [7.964, 3.992, 11.816], [1.999, 3.992, 13.197], [1.989, 5.976, 14.605], [7.948, 5.974, 16.005], [3.992, 7.937, 11.778], [5.97, 7.945, 13.233], [5.952, 2.002, 14.628], [3.987, 2.023, 16.009], [3.996, 4.021, 11.784], [5.975, 4.014, 13.228], [5.981, 5.971, 14.612], [4.008, 5.948, 15.983], [0.022, 0.004, 17.401], [1.967, 0.0, 18.758], [1.987, 1.962, 20.154], [7.947, 1.988, 21.561], [7.967, 0.005, 22.99], [1.993, 0.006, 24.394], [1.989, 1.989, 25.812], [0.006, 1.962, 27.241], [7.968, 3.982, 17.379], [1.993, 3.986, 18.777], [1.987, 6.009, 20.156], [0.004, 5.983, 21.587], [0.0, 3.98, 22.983], [1.988, 3.98, 24.401], [1.989, 5.984, 25.811], [0.001, 6.01, 27.247], [3.963, 0.005, 17.4], [6.006, 0.027, 18.78], [5.982, 1.988, 20.178], [4.008, 1.983, 21.554], [3.99, 0.005, 22.99], [5.979, 0.0, 24.401], [5.985, 1.983, 25.819], [3.983, 1.988, 27.215], [3.991, 3.982, 17.376], [5.979, 3.959, 18.802], [5.982, 5.983, 20.182], [3.98, 5.988, 21.58], [3.985, 3.98, 22.984], [5.985, 3.986, 24.408], [5.985, 5.989, 25.819], [3.987, 5.985, 27.222], [0.022, 0.004, 28.645], [1.967, 0.0, 30.002], [1.987, 1.962, 31.398], [7.947, 1.988, 32.805], [7.968, 3.982, 28.623], [1.993, 3.986, 30.021], [1.987, 6.009, 31.4], [0.004, 5.983, 32.831], [3.963, 0.005, 28.645], [6.006, 0.027, 30.024], [5.982, 1.988, 31.422], [4.008, 1.983, 32.798], [3.991, 3.982, 28.621], [5.979, 3.959, 30.046], [5.982, 5.983, 31.426], [3.98, 5.988, 32.824]]}, "superlattice_after_relaxing": {"cell_A": [[7.972, 0.0, 0.0], [0.0, 7.972, 0.0], [0.0, 0.0, 33.537]], "symbols": ["Ge", "Ge", "Ge", "Ge", "Si", "Ge", "Ge", "Ge", "Ge", "Ge", "Ge", "Ge", "Si", "Si", "Ge", "Ge", "Ge", "Ge", "Ge", "Si", "Ge", "Ge", "Ge", "Ge", "Ge", "Ge", "Si", "Ge", "Si", "Ge", "Si", "Si", "Ge", "Ge", "Ge", "Ge", "Ge", "Ge", "Ge", "Ge", "Ge", "Ge", "Ge", "Si", "Ge", "Ge", "Si", "Ge", "Si", "Si", "Ge", "Ge", "Ge", "Ge", "Ge", "Ge", "Ge", "Ge", "Ge", "Ge", "Ge", "Ge", "Ge", "Ge", "Ge", "Ge", "Si", "Ge", "Ge", "Ge", "Ge", "Ge", "Ge", "Ge", "Ge", "Ge", "Ge", "Ge", "Ge", "Ge", "Si", "Si", "Ge", "Ge", "Ge", "Ge", "Ge", "Ge", "Ge", "Ge", "Si", "Ge", "Ge", "Ge", "Ge", "Ge"], "positions_A": [[7.958, 7.983, 0.713], [1.997, 7.99, 2.1], [2.014, 2.001, 3.532], [7.968, 2.001, 4.938], [7.964, 7.956, 6.26], [1.973, 7.964, 7.614], [1.989, 2.027, 8.988], [7.972, 2.006, 10.416], [7.967, 3.976, 0.68], [1.993, 3.97, 2.08], [1.987, 5.973, 3.474], [7.95, 5.971, 4.888], [0.018, 4.002, 6.284], [1.999, 3.992, 7.591], [2.021, 5.944, 9.005], [7.948, 5.965, 10.383], [3.998, 7.976, 0.702], [5.973, 7.952, 2.145], [5.956, 2.011, 3.528], [3.988, 2.027, 4.904], [3.994, 0.017, 6.229], [5.998, 7.941, 7.644], [5.984, 2.0, 9.01], [3.986, 2.001, 10.406], [3.989, 3.983, 0.669], [5.978, 4.009, 2.102], [5.982, 5.964, 3.497], [4.005, 5.945, 4.862], [3.966, 3.971, 6.254], [5.97, 4.016, 7.617], [5.953, 5.97, 9.026], [4.01, 5.969, 10.374], [7.971, 7.964, 11.797], [2.005, 7.96, 13.188], [2.026, 1.986, 14.603], [7.98, 1.957, 16.006], [7.961, 3.994, 11.828], [2.001, 3.998, 13.207], [1.99, 5.986, 14.62], [7.941, 6.015, 16.013], [3.99, 7.932, 11.764], [5.97, 7.942, 13.207], [5.95, 1.975, 14.624], [3.981, 1.983, 15.996], [4.0, 4.024, 11.794], [5.974, 4.014, 13.251], [5.983, 5.995, 14.613], [4.018, 5.988, 15.991], [0.018, 0.005, 17.413], [1.971, 0.002, 18.753], [1.988, 1.963, 20.151], [7.95, 1.989, 21.561], [7.969, 0.002, 22.985], [1.992, 0.003, 24.394], [1.988, 1.989, 25.811], [0.006, 1.962, 27.24], [7.962, 3.981, 17.385], [1.997, 3.986, 18.77], [1.994, 6.01, 20.149], [0.004, 5.982, 21.574], [0.001, 3.983, 22.98], [1.988, 3.982, 24.4], [1.989, 5.983, 25.813], [0.002, 6.01, 27.248], [3.966, 0.03, 17.394], [6.003, 0.036, 18.785], [5.982, 1.988, 20.188], [4.006, 1.984, 21.556], [3.989, 0.004, 22.989], [5.98, -0.001, 24.4], [5.985, 1.984, 25.818], [3.982, 1.988, 27.217], [3.997, 3.955, 17.365], [5.975, 3.95, 18.806], [5.977, 5.984, 20.173], [3.981, 5.987, 21.578], [3.985, 3.981, 22.983], [5.984, 3.986, 24.406], [5.985, 5.987, 25.821], [3.985, 5.983, 27.224], [0.023, 0.005, 28.642], [1.965, 0.003, 29.999], [1.987, 1.957, 31.406], [7.938, 1.983, 32.802], [7.969, 3.981, 28.624], [1.991, 3.984, 30.028], [1.983, 6.016, 31.398], [0.003, 5.99, 32.835], [3.961, 0.004, 28.645], [6.007, 0.027, 30.016], [5.982, 1.984, 31.413], [4.017, 1.979, 32.795], [3.989, 3.982, 28.626], [5.981, 3.96, 30.047], [5.986, 5.988, 31.421], [3.98, 5.994, 32.813]]}, "run_times": ["r²SCAN+rVV10 relaxation of a strained layer in VASP, 2 runs (32 atoms): 1,645 to 2,857 s each on 16 vCPUs (AMD EPYC).", "r²SCAN and HSE06 levels of a strained layer in VASP, 2 runs (32 atoms): 3,143 to 3,214 s each on 16 vCPUs (AMD EPYC).", "r²SCAN levels of a strained layer, without and with spin–orbit coupling, in VASP, 2 runs (32 atoms): 767 to 1,344 s each on 16 vCPUs (Intel Xeon).", "r²SCAN relaxation of the superlattice in VASP (96 atoms): 1,081 s on 60 vCPUs (AMD EPYC)."]}